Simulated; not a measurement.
{"formula": "Ag2CuBrCl2", "space_group": "Cmc2_1", "property": "relaxed structure and formation energy", "method": {"name": "r²SCAN+rVV10", "program": "dft"}, "notes": ["A learned potential took the relaxation's first steps, and DFT finished it. No distortion of lower symmetry was looked for, except any that an order of spins or orbitals brings, so the crystal may be unstable against one.", "The hull is built from a list of measured and predicted phases of these elements, in the same method. Most of those were relaxed by a learned potential and then loosely by DFT, which in a few left the potential's cell as it was.", "In our tests the cohesive energies of 22 transition metals missed by 0.4 eV per atom on average, and a compound carries its elements' errors in proportion.", "The formation energy is relative to fcc Ag, fcc Cu, solid Br₂ and Cl₂ molecules.", "Our list of phases has no other structure of this formula, so none was compared.", "r²SCAN binds monovalent Cu in halides too weakly against divalent Cu and the metal, by 0.3 to 0.5 eV for each Cu atom in our tests against measurement. So it makes the real CuCl, CuBr and CuI unstable, and halides with less Cu too stable.", "r²SCAN+rVV10 puts Cu's and Ag's filled d levels too high, so such a compound's gap is typically 1 to 2 eV too narrow, and can close."], "caution": "Some of these results are doubtful; see the notes after them.", "structure": {"cell": {"a": 11.068, "b": 7.174, "c": 6.825}, "sites": [["Ag", "8b", 0.1308, 0.225, 0], ["Cu", "4a", 0, 0.2914, 0.3403], ["Br", "4a", 0, 0.3966, 0.7156], ["Cl", "8b", 0.1716, 0.1156, 0.3557]], "relaxed_in": "r²SCAN+rVV10", "before_relaxation": {"source": "a calculated one from the Alexandria database", "space_group": "Cmc2_1", "cell": {"a": 12.492, "b": 7.31, "c": 6.862}, "sites": [["Ag", "8b", 0.1627, 0.171, 0], ["Cu", "4a", 0, 0.3217, 0.476], ["Br", "4a", 0, 0.3629, 0.8373], ["Cl", "8b", 0.1561, 0.1735, 0.3841]]}}, "values": {"formation_energy_eV_per_atom": -0.541, "energy_above_hull_meV_per_atom": 40, "cohesive_energy_eV_per_atom": 2.97, "band_gap_eV": 1.24, "gap_is_direct": true, "least_direct_gap_eV": 1.24, "density_g_per_cm3": 5.27, "volume_Å3_per_atom": 22.58, "magnetic_order": "none", "dimensions_of_bonding": 3, "is_polar": true, "nearest_neighbours_Å": {"Cu–Cl": 2.28, "Cu–Br": 2.4, "Ag–Cl": 2.59}, "neighbours": {"Ag": "3 Cl (1 at 2.59, 1 at 2.66 and 1 at 2.67 Å), 2 Br at 2.72 and 3.41 Å, 1 Cu at 2.78 Å and 1 Ag at 2.90 Å", "Cu": "2 Cl at 2.28 Å, 2 Br at 2.40 and 2.67 Å and 2 Ag at 2.78 Å [CuCl₂Br₂, with angles of 94, 96, 113 and 122°]", "Br": "2 Cu at 2.40 and 2.67 Å and 4 Ag (2 at 2.72 and 2 at 3.41 Å)", "Cl": "1 Cu at 2.28 Å and 3 Ag (1 at 2.59, 1 at 2.66 and 1 at 2.67 Å)"}, "lowest_mixture_of_other_formulas": [{"formula": "AgBr", "space_group": "Fm-3m", "share_of_atoms": 0.333, "formation_energy_eV_per_atom": -0.436, "structure_is_from": "the Materials Project"}, {"formula": "AgCl", "space_group": "Fm-3m", "share_of_atoms": 0.333, "formation_energy_eV_per_atom": -0.673, "structure_is_from": "the Materials Project"}, {"formula": "Cu3Cl4", "space_group": "I-42m", "share_of_atoms": 0.292, "formation_energy_eV_per_atom": -0.725, "structure_is_from": "OQMD"}, {"formula": "Cu", "share_of_atoms": 0.042}], "energy_above_that_mixture_meV_per_atom": 40}, "notes_on_the_results": {"notes": ["The crystal's relaxation moved far from the starting structure.", "Through its 2 Br and 3 Cl, Ag shares edges with 1 Ag and 2 Cu, and corners with 10 Ag (Ag–Cl/Br–Ag 111 to 154°) and 3 Cu. Through its 2 Br and 2 Cl, Cu shares edges with 4 Ag, and corners with 6 Ag and 2 Cu (Cu–Br–Cu 127°).", "No lower state came from starting with parallel or opposed spins.", "The band gap is direct, at Γ."], "on_the_method": {"known_error": "On compounds with a large volume per atom in our tests, it missed measured formation enthalpies by 0.06 eV per atom and volumes by 1.7% on average. Its competing phases and elements may have used any of our builds. Put on one zero, their energies agreed within 0.13 meV per atom in nine of ten, but about one magnetic run in fifty ended in another state."}}, "run_times": {"relaxation_and_ground_state": ["The learned potential PET-MAD, first guess at the structure, which DFT may not use (12 atoms): 12 s on 4 vCPUs (AMD EPYC).", "r²SCAN+rVV10 single point, 4 runs (12 atoms): from 8 s (3×3×3 k-mesh, light settings) to 18 s (160 k-points) on 4 vCPUs, summing to 61 s.", "r²SCAN+rVV10 relaxation, 2 runs (12 atoms, 72 k-points): 14 s (2 steps) and 30 s (12 steps) on 16 vCPUs (Intel Xeon).", "r²SCAN+rVV10 single point with band energies (12 atoms, 36 k-points, bands at 62 k-points): 11 s on 16 vCPUs (Intel Xeon).", "r²SCAN+rVV10 single point with band energies (12 atoms, 36 k-points, bands at 4 k-points): 14 s on 4 vCPUs (Intel Xeon).", "Together these used 20 vCPU-minutes."]}}